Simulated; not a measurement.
{"formula": "Y3Pt2Si2", "space_group": "Cmcm", "property": "surface energy and work function", "of": {"face": "(0 2 1)", "terminations": ["Pt, with Y at 0.15 Å beneath it as cut", "Y, with YSi at 1.01 Å beneath it as cut"]}, "method": {"name": "r²SCAN on a slab", "program": "dft", "known_error": "In our r²SCAN tests, work functions were 0.2 eV too low on average and up to 0.7 (37 faces of 16 crystals), and five elements' mean surface energies within 21% of measurement; compounds' are untested."}, "notes": ["The surface stress is rough: in our test on one face of a metal, it went from 0.8 to 1.9 N/m with the mesh and the thickness.", "The cut breaks 17.1 Y–Pt (3.02 to 3.41 Å), 17.1 Y–Y (3.53 to 3.58 Å), 10.3 Y–Si (2.99 to 3.03 Å) and 3.4 Pt–Si (2.46 Å) bonds per nm², for the two new faces together.", "The slab's two sides differ, so its energy and stress are their means, and any pair of numbers is in the order of the terminations.", "The slab is bare and stoichiometric. A learned potential (PET-OMat) chose its cut and starting positions, from which r²SCAN relaxed it, with its middle held. A reconstruction may have been missed, and no other thickness was tried.", "The values leave out spin–orbit coupling."], "values": {"mean_surface_energy_J_per_m2": 1.42, "work_function_eV": [3.04, 2.84], "mean_tensile_surface_stress_averaged_over_directions_N_per_m": 1.1, "outer_atoms_move_out_from_slab_middle_A": [{"Pt": -0.6}, {"Y": -0.2}]}, "structure": {"cell": {"a": 4.003, "b": 10.499, "c": 13.633}, "sites": [["Y", "4c", 0, 0.0052, 0.25], ["Y", "8f", 0, 0.2865, 0.603], ["Pt", "4a", 0, 0, 0], ["Pt", "4c", 0, 0.2933, 0.25], ["Si", "8f", 0, 0.4293, 0.09]], "relaxed_in": "r²SCAN", "starting_structure": "a guess, made by putting other elements into another crystal's structure, and relaxing or resizing it with learned potentials", "slab": {"atoms": 42, "thickness_A": 14.7, "surface_cell": {"a": 4.0, "b": 14.75, "gamma": 82.2}}}, "ground_state": {"method": "r²SCAN", "program": "dft", "energy_above_hull_meV_per_atom": 7, "magnetic_order": "none"}, "notes_on_the_results": {"notes": ["Another cut of this face gives 1.38 J/m²."]}, "run_times": {"this_property": ["The learned potential PET-OMat, first guess at the structure, which DFT may not use (14 atoms): 9 s on 4 vCPUs (AMD EPYC).", "The learned potential PET-OMat, screening and relaxations of candidate slabs, 3 runs (at most 112 atoms): from 61 s (1 face) to 12 min (14 faces) on 16 vCPUs (AMD EPYC), summing to 15 min.", "r²SCAN relaxation in a fixed cell, 4 runs (cell with vacuum): from 40 s (14 atoms, 81 k-points, 6 steps) to 4.6 min (42 atoms, 27 k-points, 7 steps) on 16 vCPUs (Intel Xeon), summing to 11 min.", "r²SCAN single point, 8 runs: from 28 s (14 atoms, 196 k-points, cell with vacuum) to 4.2 min (42 atoms, 56 k-points, cell with vacuum) on 16 vCPUs, summing to 14 min.", "Together these used 11 vCPU-hours.", "These runs were for 4 cuts of its faces together."]}}